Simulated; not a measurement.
{"formula": "Rb2PuF5", "space_group": "Pnma", "property": "magnetic ground state among collinear orders", "method": {"name": "r²SCAN+U (U = 1 eV on Pu)", "program": "dft", "known_error": "Our tests don't give its error for the magnetic order of a compound of Np or Pu, and it can choose the wrong order, or give one to a crystal that really has none."}, "notes": ["The moments are spins alone, and a site's is that within a sphere whose radius is about 0.4 of its atom's shortest bond.", "The values with spin–orbit coupling rest on a further run, with no atom moved and the spins started along c. All the others leave it out. A small change in an actinide's spin doesn't show that the coupling matters little.", "The moments on plutonium are the spins alone, without the orbital moment, which opposes the spin and is usually as large or larger. The real moments on plutonium, and their order, may be quite different, or they may vanish. With five 5f electrons plutonium's real moment is about 1 μB at most, and with six it is zero, so a larger spin here doesn't mean a larger real moment.", "With spin–orbit coupling a gap in r²SCAN+U is usually too narrow, so it needn't be nearer the real one than the gap without."], "caution": "Some of these results are doubtful; see the notes after them.", "structure": {"cell": {"a": 11.288, "b": 7.788, "c": 6.839}, "sites": [["Rb", "8d", 0.1691, 0.0034, 0.0394], ["Pu", "4c", 0.0013, 0.25, 0.5538], ["F", "4c", 0.0128, 0.25, 0.8923], ["F", "4c", 0.1716, 0.25, 0.3721], ["F", "4c", 0.3083, 0.25, 0.8446], ["F", "8d", 0.0746, 0.5297, 0.6499]], "relaxed_in": "r²SCAN+U (U = 1 eV on Pu)", "starting_structure": "a calculated one from the Alexandria database"}, "values": {"magnetic_order": "antiferromagnetic", "kind_of_order_is_decided_in_this_method": true, "net_moment_μB_per_formula_unit": 0.0, "site_moments_μB": {"Pu": [4.38, -4.38]}, "with_spin_orbit": {"sizes_of_spin_moments_μB": {"Pu": 4.24}}, "without_it_on_the_same_k_points": {"sizes_of_spin_moments_μB": {"Pu": 4.38}}, "list_of_orders": [{"order": "spins opposed in all of the Pu–Pu pairs at 3.96 Å, half at 6.25 Å and none at 6.84 Å", "energy_meV_per_magnetic_atom": -0.7}, {"order": "the ground state's order (spins opposed in all of the Pu–Pu pairs at 3.96 Å, none at 6.25 Å and none at 6.84 Å)", "energy_meV_per_magnetic_atom": -0.7}, {"order": "spins opposed in all of the Pu–Pu pairs at 3.96 Å, half at 6.25 Å and all at 6.84 Å", "energy_meV_per_magnetic_atom": -0.7}, {"order": "spins opposed in all of the Pu–Pu pairs at 3.96 Å, all at 6.25 Å and none at 6.84 Å", "energy_meV_per_magnetic_atom": -0.7}, {"order": "parallel spins", "energy_meV_per_magnetic_atom": 0}]}, "ground_state": {"method": "r²SCAN+U", "program": "dft", "energy_above_hull_meV_per_atom": 0}, "notes_on_the_results": {"notes": ["By their coarse meshes of k-points, the list's energies can be several meV off.", "The lowest orders that were compared lie within 1 meV per magnetic atom of each other, so in this method the crystal would order only below about 10 K, if at all, unless other pairs of spins couple more strongly.", "Spins are opposed in all of the Pu–Pu pairs at 3.96 Å. The spins form alternating (010) layers, 3.9 Å apart.", "This is the lowest state found from 14 collinear starts. The list's distances and energies, per Pu, are from rougher runs with fewer k-points, on the structure relaxed from parallel spins. With the full k-points, and relaxed only where that promised a gain, this state lies 0.8 meV per Pu below parallel spins. Relaxing this order promised next to no gain, so its structure is the one to which the parallel start relaxed. The list leaves out further states, from −0.4 up.", "The electrons with a U may settle in several states, and this is the lowest that a search found in this cell.", "The ground state's band edges weren't searched for again with spin–orbit coupling, so its gap with that may be too wide."]}}